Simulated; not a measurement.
{"material": "amorphous SiO₂/largely crystalline HfO₂ with an oxide layer of 50% Sc and 50% Zr", "family": "dipole layers between amorphous silica and largely crystalline hafnia", "design": {"dopant": "Sc", "codopant": "Zr", "share": 50}, "added_cations_1e14_per_cm2": {"Sc": 3.63, "Zr": 3.63}, "method": "Learned potentials made this structure. NEP89 quenched the two films, and PET-MAD relaxed them, and then, with every mass set to 25 u, melted the middle of the stack at 5000 K, held it at 3200 K for 4.5 ps, cooled it to 1400 K in 9 ps and then to 100 K, and relaxed it. r²SCAN at 500 eV (PAW, Γ point, dipole correction) then relaxed it for up to 12 steps, towards 0.12 eV/Å. Atoms tagged 0 stayed where the potentials put them, and those tagged 2 moved as one body. The undoped stacks' and crystalline oxides' values were calculated beforehand in the DFT code, with the same PAW files. A threshold shift is the vacuum step of a blank, which is the same stack with a layer of HfO₂, less this stack's.", "check_against_measurements": "This method missed its check: for six elements, differences between mean shifts were 0.32 V off, where 0.25 was allowed and predicting no change gives 0.44. That supports a large change's direction, and not its size. The other quantities are unchecked. Measured with Sc alone, in other stacks: −0.05 V for a whole film of its oxide, with fixed charge taken out (Adachi et al., ECS Transactions 11(4), 157, 2007). No measured shift was compared for Zr.", "limits": "There is no silicon channel, gate metal or fixed charge, and the layer was put at the interface by hand. The potentials have no explicit long-range electrostatics. PET-MAD's energies favour large dipoles more than r²SCAN's do, so it probably exaggerates differences between layers. The slab's free faces can set its gap. The melt's height is fixed by an assumed volume for each oxide, which the added thickness mostly repeats.", "note": "This is one small glass. Its step scatters from glass to glass by 0.6 to 1.2 V, depending on the layer, so only the mean of many is a prediction. A state's shares are as the DFT code divides it among the atoms, and another division would give other shares.", "zero_of_the_shifts": "The blank only adds HfO₂ to HfO₂, which should shift nothing, yet its vacuum step lies 0.26 ± 0.05 V from that of the stack with no layer, for an unknown cause. So the zero of these shifts is unsure by about that much, and those from the blank were mostly more negative than the measured ones. This layer's mean shift is negative from the blank and positive from the stack with no layer, so the calculation doesn't show which way it moves a threshold.", "threshold_shift_of_all_cells_V": {"mean": -0.01, "standard_error": 0.059, "cells": 127, "mean_from_the_stack_with_no_layer": 0.251}, "r2SCAN": {"vacuum_step_hafnia_less_silica_eV": -1.944, "slab_gap_eV": 4.147, "highest_filled_state_shares": {"O": 0.94, "Si": 0.0, "Hf": 0.02, "Sc": 0.02, "Zr": 0.02}, "lowest_empty_state_shares": {"O": 0.35, "Si": 0.0, "Hf": 0.21, "Sc": 0.04, "Zr": 0.4}, "threshold_shift_V": 0.326, "largest_force_left_eV_per_angstrom": 0.08, "dopants": {"Sc": {"effective_coordination_number": 4.83, "oxygen_bond_angstrom": 2.066, "share_of_its_oxygens_on_Si": 0.12, "share_of_its_oxygens_on_Hf": 0.62}, "Zr": {"effective_coordination_number": 5.52, "oxygen_bond_angstrom": 2.084, "share_of_its_oxygens_on_Si": 0.24, "share_of_its_oxygens_on_Hf": 0.57}}, "Si_O_Si_bridges": 44, "oxygens_on_one_Si": 8, "O_O_bonds": 0}, "structure_from_the_learned_potentials": {"cell_angstrom": [10.5, 10.5, 29.0], "elements": "O O O O Si O Si O O O O O Si O O Si Si Si O Si Si O O O Si O Si O O Si O O O Si O O O O O Si Si O O Si O O O O O Si Si O O O O O O Si Si O Si O O O Si Si O O Si O O Si O O Hf Hf O O O O O O O O O Hf Hf O Hf O Hf Hf Hf Hf O O Hf O Hf O O O O O O O O Hf Hf O Hf Hf Hf O O O Hf O O O O O O Hf O Hf O O O O O O Hf Hf O O O Hf O O O O Hf Hf O O Sc Sc O O O O O O Sc O Zr O Zr O Zr O O O Sc Zr", "tags": "1011000011011110101110010000111011011111000100010111010000001110010100101121121211222112121112222122121112122222112222212112111112122121111222121111111111111111111111", "positions_angstrom": [[5.177, 6.168, 10.225], [8.443, 6.073, 7.788], [8.845, 5.637, 12.859], [5.41, 0.76, 14.626], [9.724, 2.888, 8.269], [2.887, 0.908, 7.974], [4.263, 3.494, 6.941], [10.034, 6.24, 5.778], [0.781, 8.908, 10.119], [8.355, 6.9, 18.371], [4.219, 4.968, 6.275], [9.538, 6.504, 10.379], [3.535, 1.799, 9.239], [7.5, 4.994, 9.85], [1.09, 3.906, 11.683], [7.697, 0.242, 5.799], [1.407, 2.3, 11.607], [8.454, 5.959, 6.155], [7.557, 1.129, 11.22], [6.544, 5.784, 10.906], [8.864, 6.941, 11.847], [3.634, 6.554, 8.136], [2.22, 6.694, 5.972], [10.451, 1.515, 11.619], [1.938, 1.7, 6.887], [7.77, 4.581, 5.564], [6.352, 8.117, 6.058], [4.83, 7.526, 5.914], [9.428, 8.189, 12.653], [6.146, 0.45, 10.718], [8.666, 3.344, 11.758], [3.028, 2.708, 6.185], [8.913, 8.874, 8.99], [8.918, 5.52, 9.234], [8.655, 2.882, 7.082], [9.166, 1.949, 9.441], [5.544, 10.365, 12.105], [7.282, 7.142, 11.413], [2.326, 1.955, 10.309], [8.961, 1.95, 11.039], [7.491, 9.409, 8.442], [9.236, 10.458, 5.355], [0.541, 7.594, 7.873], [1.783, 8.124, 11.13], [6.641, 9.567, 5.326], [3.904, 3.24, 8.534], [10.012, 4.357, 8.904], [6.56, 9.796, 9.692], [6.643, 8.289, 7.641], [3.696, 6.448, 9.708], [7.909, 4.308, 12.798], [2.071, 9.162, 12.309], [7.672, 0.173, 7.433], [3.171, 7.842, 10.332], [0.144, 10.117, 7.64], [0.609, 8.67, 5.472], [5.844, 3.1, 6.77], [0.024, 8.908, 8.721], [0.727, 7.261, 6.272], [7.322, 1.73, 5.247], [2.089, 5.184, 11.668], [2.339, 1.946, 12.88], [2.766, 5.228, 10.198], [1.306, 0.767, 5.715], [0.179, 10.134, 6.01], [5.756, 9.937, 13.642], [0.671, 2.4, 7.688], [1.367, 6.663, 11.795], [3.73, 6.478, 6.539], [7.495, 7.1, 5.512], [4.911, 1.266, 9.982], [7.357, 3.101, 6.153], [7.074, 8.876, 17.28], [2.667, 0.016, 18.136], [7.424, 7.145, 23.325], [1.135, 3.338, 19.745], [0.085, 0.299, 17.979], [8.572, 1.895, 23.753], [2.048, 2.186, 15.877], [8.898, 3.646, 21.94], [7.899, 5.001, 16.68], [10.163, 8.942, 20.025], [3.321, 5.392, 23.751], [0.924, 3.642, 21.747], [0.885, 8.894, 23.706], [1.288, 0.145, 19.673], [9.075, 1.745, 18.197], [8.573, 8.893, 23.753], [6.23, 3.668, 19.594], [6.172, 3.647, 21.74], [0.998, 7.379, 19.661], [3.726, 8.754, 18.334], [7.026, 6.921, 16.693], [7.424, 3.645, 23.327], [3.327, 8.899, 23.75], [6.131, 8.896, 23.694], [4.763, 8.897, 22.22], [3.148, 5.193, 16.277], [10.015, 8.896, 22.231], [3.326, 1.896, 23.749], [5.921, 5.817, 15.27], [3.643, 3.645, 21.932], [2.949, 0.059, 14.915], [2.502, 4.124, 18.532], [2.313, 8.89, 19.954], [3.648, 7.146, 21.94], [2.672, 6.874, 18.604], [4.763, 1.897, 22.22], [7.427, 0.144, 23.326], [0.882, 1.897, 23.708], [10.015, 1.896, 22.232], [2.177, 3.644, 23.33], [6.065, 0.093, 19.524], [7.225, 9.655, 14.296], [8.896, 7.148, 21.935], [6.126, 5.396, 23.697], [2.177, 7.145, 23.331], [6.174, 7.144, 21.738], [0.926, 7.148, 21.746], [7.406, 2.067, 16.795], [3.646, 0.148, 21.933], [0.044, 5.41, 19.845], [4.982, 9.03, 19.998], [2.181, 0.145, 23.332], [5.276, 0.024, 17.691], [4.077, 5.467, 18.175], [2.831, 8.564, 16.498], [2.266, 1.825, 20.049], [5.382, 1.924, 19.987], [0.879, 5.4, 23.698], [5.519, 4.028, 17.717], [8.569, 5.398, 23.75], [4.76, 5.395, 22.222], [9.351, 5.168, 18.051], [6.131, 1.898, 23.694], [7.999, 0.181, 18.961], [4.952, 5.174, 20.015], [6.563, 3.756, 15.821], [0.335, 7.931, 17.8], [8.899, 0.145, 21.94], [0.925, 0.144, 21.751], [6.174, 0.144, 21.74], [4.069, 5.481, 14.513], [10.011, 5.398, 22.226], [4.697, 3.5, 14.878], [3.246, 4.934, 12.787], [1.352, 7.179, 16.194], [9.244, 8.945, 14.483], [7.653, 3.567, 14.193], [0.308, 5.45, 16.664], [0.022, 3.223, 17.912], [5.124, 7.124, 17.643], [8.163, 3.581, 19.007], [6.433, 4.781, 12.199], [1.632, 3.913, 16.739], [8.739, 7.646, 15.824], [6.798, 0.138, 16.232], [4.787, 8.677, 13.932], [2.759, 8.772, 14.089], [0.739, 8.94, 15.115], [3.447, 1.895, 14.471], [8.864, 10.391, 16.294], [10.13, 1.841, 20.061], [2.538, 6.832, 14.482], [1.671, 10.431, 16.455], [9.081, 8.976, 17.888]]}, "structure_after_r2SCAN": {"cell_angstrom": [10.5, 10.5, 29.0], "elements": "O O O O Si O Si O O O O O Si O O Si Si Si O Si Si O O O Si O Si O O Si O O O Si O O O O O Si Si O O Si O O O O O Si Si O O O O O O Si Si O Si O O O Si Si O O Si O O Si O O Hf Hf O O O O O O O O O Hf Hf O Hf O Hf Hf Hf Hf O O Hf O Hf O O O O O O O O Hf Hf O Hf Hf Hf O O O Hf O O O O O O Hf O Hf O O O O O O Hf Hf O O O Hf O O O O Hf Hf O O Sc Sc O O O O O O Sc O Zr O Zr O Zr O O O Sc Zr", "tags": "1011000011011110101110010000111011011111000100010111010000001110010100101121121211222112121112222122121112122222112222212112111112122121111222121111111111111111111111", "positions_angstrom": [[5.101, 5.991, 10.197], [8.443, 6.073, 7.788], [8.727, 5.595, 12.893], [5.149, 0.777, 14.634], [9.724, 2.888, 8.269], [2.887, 0.908, 7.974], [4.263, 3.494, 6.941], [10.034, 6.24, 5.778], [0.788, 8.91, 10.109], [8.071, 6.92, 18.431], [4.219, 4.968, 6.275], [9.442, 6.485, 10.41], [3.52, 1.803, 9.238], [7.481, 4.902, 9.818], [0.988, 3.883, 11.652], [7.697, 0.242, 5.799], [1.343, 2.286, 11.572], [8.454, 5.959, 6.155], [7.513, 1.11, 11.211], [6.479, 5.646, 10.868], [8.726, 6.892, 11.867], [3.634, 6.554, 8.136], [2.22, 6.694, 5.972], [10.416, 1.462, 11.577], [1.938, 1.7, 6.887], [7.77, 4.581, 5.564], [6.352, 8.117, 6.058], [4.83, 7.526, 5.914], [9.218, 8.163, 12.691], [6.104, 0.428, 10.717], [8.646, 3.256, 11.892], [3.028, 2.708, 6.185], [8.912, 8.878, 8.998], [8.889, 5.495, 9.234], [8.655, 2.882, 7.082], [9.121, 1.988, 9.451], [5.488, 10.352, 12.105], [7.151, 7.027, 11.403], [2.305, 1.97, 10.302], [8.917, 1.926, 11.047], [7.491, 9.409, 8.442], [9.236, 10.458, 5.355], [0.541, 7.594, 7.873], [1.753, 8.104, 11.131], [6.641, 9.567, 5.326], [3.904, 3.24, 8.534], [10.012, 4.357, 8.904], [6.543, 9.783, 9.69], [6.643, 8.289, 7.641], [3.642, 6.388, 9.704], [7.814, 4.246, 12.846], [1.991, 9.151, 12.314], [7.672, 0.173, 7.433], [3.16, 7.778, 10.384], [0.144, 10.117, 7.64], [0.609, 8.67, 5.472], [5.844, 3.1, 6.77], [0.024, 8.908, 8.721], [0.727, 7.261, 6.272], [7.322, 1.73, 5.247], [1.969, 5.175, 11.636], [2.235, 1.94, 12.876], [2.65, 5.205, 10.169], [1.306, 0.767, 5.715], [0.179, 10.134, 6.01], [5.534, 9.959, 13.658], [0.671, 2.4, 7.688], [1.26, 6.658, 11.764], [3.73, 6.478, 6.539], [7.495, 7.1, 5.512], [4.881, 1.258, 9.988], [7.357, 3.101, 6.153], [6.782, 8.886, 17.365], [2.354, 0.027, 18.185], [7.106, 7.155, 23.372], [0.805, 3.356, 19.789], [-0.216, 0.319, 18.032], [8.254, 1.906, 23.8], [1.751, 2.217, 15.892], [8.58, 3.657, 21.987], [7.592, 5.021, 16.745], [9.834, 8.95, 20.073], [3.004, 5.402, 23.797], [0.606, 3.653, 21.794], [0.567, 8.905, 23.752], [0.985, 0.17, 19.722], [8.763, 1.745, 18.221], [8.256, 8.904, 23.8], [5.9, 3.678, 19.633], [5.855, 3.658, 21.787], [0.685, 7.401, 19.698], [3.42, 8.768, 18.388], [6.73, 6.938, 16.754], [7.107, 3.656, 23.373], [3.01, 8.909, 23.796], [5.814, 8.907, 23.741], [4.446, 8.908, 22.266], [2.815, 5.221, 16.326], [9.698, 8.906, 22.278], [3.009, 1.906, 23.796], [5.641, 5.852, 15.296], [3.326, 3.656, 21.979], [2.658, 0.077, 14.988], [2.172, 4.15, 18.584], [1.993, 8.901, 20.007], [3.33, 7.156, 21.987], [2.345, 6.89, 18.623], [4.446, 1.908, 22.266], [7.109, 0.154, 23.373], [0.565, 1.907, 23.754], [9.697, 1.907, 22.279], [1.859, 3.654, 23.377], [5.751, 0.106, 19.576], [6.973, 9.666, 14.375], [8.579, 7.159, 21.982], [5.809, 5.407, 23.744], [1.859, 7.156, 23.377], [5.856, 7.154, 21.785], [0.608, 7.159, 21.793], [7.076, 2.079, 16.83], [3.329, 0.158, 21.98], [-0.273, 5.422, 19.905], [4.668, 9.048, 20.05], [1.864, 0.155, 23.378], [4.976, 0.023, 17.742], [3.758, 5.47, 18.223], [2.567, 8.584, 16.54], [1.947, 1.853, 20.094], [5.067, 1.933, 20.023], [0.562, 5.41, 23.745], [5.226, 4.071, 17.758], [8.252, 5.408, 23.796], [4.443, 5.405, 22.268], [9.039, 5.173, 18.114], [5.813, 1.909, 23.74], [7.68, 0.224, 19.031], [4.616, 5.177, 20.067], [6.304, 3.771, 15.845], [0.047, 7.979, 17.838], [8.582, 0.156, 21.987], [0.608, 0.155, 21.797], [5.857, 0.155, 21.787], [3.794, 5.496, 14.575], [9.693, 5.409, 22.272], [4.432, 3.526, 14.956], [3.093, 4.962, 12.797], [1.12, 7.168, 16.283], [8.98, 8.913, 14.525], [7.479, 3.586, 14.272], [0.007, 5.491, 16.766], [-0.302, 3.232, 17.946], [4.818, 7.127, 17.698], [7.833, 3.584, 19.06], [6.37, 4.634, 12.148], [1.303, 3.922, 16.78], [8.414, 7.655, 15.865], [6.504, 0.139, 16.288], [4.525, 8.733, 13.945], [2.499, 8.789, 14.153], [0.462, 8.95, 15.174], [3.21, 1.896, 14.537], [8.554, 10.423, 16.389], [9.816, 1.853, 20.103], [2.276, 6.851, 14.528], [1.352, 10.459, 16.503], [8.78, 8.991, 17.973]]}, "run_times": ["melt and quench of 2 cells with the learned potential PET-MAD, 64 runs (166 atoms): 2,042 to 5,586 s each on 4 vCPUs (AMD EPYC, Intel Xeon).", "r²SCAN relaxation, 128 runs (166 atoms): 121 to 901 s each on 16 vCPUs (AMD EPYC, Intel Xeon).", "HSE06 single point, 4 runs (166 atoms): 577 to 1,641 s each on 16 vCPUs (AMD EPYC, Intel Xeon)."]}